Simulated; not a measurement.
{"fragment": "HfHNF", "formula": "HfHNF", "face": "HfN(100)", "about": "Part of a network of reactions for the thermal atomic layer deposition of HfN on itself. The slab was cut from the crystal at rev-vdW-DF2's lattice (a = 4.529 Å), and is 6.9 Å thick, with its lowest 50% of atoms held and Hf and N outermost. In rev-vdW-DF2 it had the lowest surface energy of 6 endings with the film's own formula, of 6 low-index faces that aren't polar, each in its smallest cell. In rev-vdW-DF2's tests of this slab with Cl, CO and an adatom, a finer k-mesh than the energies' moved an energy of adsorption by up to 0.02 eV (1.1%), a wider cell (where the site was the same) by 0.01 eV (0.6%), and more held layers by 0.07 eV (3.0%), where the percentages are of those energies' mean size. Its low work function can bring the program's warning of density in the vacuum, but 7.5 Å more vacuum moved the energies of NH₃, NH₂ and Br by at most 0.001 eV (0.1% of their binding). Vibrations are taken on a rigid slab, so by the reduced mass the stretch of a bond to one of its N, other than H's, can be a quarter or more too low.", "method": "Plane-wave PAW DFT. rev-vdW-DF2 made the structures and vibrations, from starts that learned potentials proposed, and r²SCAN+rVV10, optB88-vdW and RPBE are single points on those structures. optB88-vdW is close kin to rev-vdW-DF2, so their agreement shows little, and RPBE has no dispersion, so it binds large fragments too weakly. A star marks what is adsorbed. Each fragment is alone in its cell on a clean face, where a film that grows is crowded and rough. Energies are electronic, with no zero-point energy unless they say so. The slab is Hf40N40, with its lowest 40 atoms held, in a cell of 1.03 nm² by 25 Å, with a dipole correction. Its k-mesh is 2×2 shifted for structures and 3×3 for energies, which are extrapolated from a Gaussian smearing of 0.2 eV. Each energy had a search for lower electronic states. rev-vdW-DF2's also tested for a magnet, and the other methods have spin only where it found one. Free molecules and solids were relaxed in rev-vdW-DF2 too, in cells and meshes of their own, and each method has one cutoff for them and the slab. Atoms count as bonded within 1.22 times the sum of their covalent radii plus 0.1 Å, and hollows of different stacking aren't told apart. Wavenumbers are with the slab held still, so by the reduced mass the stretch of a bond to one of its atoms is too low, by up to about half where that atom is much the lighter.", "search": "The learned potential PET-MAD relaxed 112 starts, which were made by docking it at random sites. It then tried 64 changes to the lowest. Another learned potential relaxed 144 more starts. DFT relaxed 2 of the proposed structures.", "known_errors": ["Against 9 binding energies of H, O and small molecules on Ru, Rh and Ir, derived from measurements, the mean absolute error was 0.33 eV (29% of the mean size) in rev-vdW-DF2, 0.49 (43%) in r²SCAN+rVV10, 0.33 (29%) in optB88-vdW and 0.29 (25%) in RPBE. In rev-vdW-DF2, all of them were too strong. RPBE's error is mostly that of NH₃ and two alkanes, which it binds too weakly or not at all. In rev-vdW-DF2, 7 differences between them of over 0.2 eV (0.61 on average) were 25% off, and 100% had the right sign. So rev-vdW-DF2 missed our pass mark (0.2 eV and 25%, with differences under 50% off and 85% right in sign). Trends between faces are barely tested. No measured case had a halogen, a precursor or a large ligand, or was on Mo or a compound.", "In all 26 whole reactions that were checked against tabulated enthalpies (of metal halides, carbonyls and RuO₄), all four methods put the way from the gaseous precursor to the film too far uphill, by a mean 1.6 to 1.9 eV a molecule (47% to 57% of the mean size). Their spread doesn't show this error, and how it's shared among the steps is unknown.", "A random 75 early fragments were searched again, about three times as hard and from another seed. In rev-vdW-DF2 that found a state over 0.1 eV lower (3% of a mean formation energy) in 6 of them, by at most 0.8 eV. The larger ones among them had had about 50 to 65 starts on PET-MAD, where later ones have 112."], "first_starts_that_became_something_else_on_PET-MAD": {"Hf(NH)F*": 2}, "formation_energy_eV": {"reaction": "Hf(solid) + HF(g) + NH3(g) → HfHNF* + 1.5 H2(g)", "rev-vdW-DF2": -3.4, "r²SCAN+rVV10": -3.87, "optB88-vdW": -3.78, "RPBE": -2.62, "range": "1.25 eV, 37% of their mean size (0.47 eV without RPBE)", "signs": "agree"}, "in_rev-vdW-DF2": {"bonded": "Hf to 4 Hf and 1 N; F to 1 Hf; H to 1 Hf; N to 1 Hf", "bonds_to_the_slab_Å": {"Hf1–N(s)": [2.09], "Hf1–Hf(s)": [2.99, 3.19, 3.21, 3.37], "F2–Hf(s)": [2.21], "H3–Hf(s)": [2.07], "N4–Hf(s)": [2.02]}, "own_bonds_Å": {"Hf1–F2": 2.11, "Hf1–H3": 2.0, "Hf1–N4": 1.86}, "bader_charge_e": -0.92, "bader_charges_e": {"Hf1": 1.89, "F2": -0.79, "H3": -0.63, "N4": -1.39}, "work_function_eV": {"clean": 2.87, "with_it": 3.23}, "d_band_centre_of_the_bonded_atoms_when_clean_eV": 1.44, "largest_move_of_a_slab_atom_Å": 0.3, "wavenumbers_cm-1": "89 100 146 169 235 280 396 567 584 762 1021 1320", "poses_and_their_eV_above_it_on_the_structures_mesh": [["Hf to 4 Hf and 1 N; F to 1 Hf; H to 1 Hf; N to 1 Hf", 0.0], ["Hf to 4 Hf and 1 N; H to 1 Hf; N to 1 Hf", 0.31]], "structure_Å": "Hf1 0.00 0.00 2.14; F2 2.01 -0.64 2.15; H3 -1.63 1.15 2.00; N4 -0.88 -1.65 2.13; Hf(s) -2.00 1.19 -0.03; Hf(s) -1.00 -1.98 0.15; Hf(s) 1.12 2.24 -0.12; Hf(s) 2.17 -0.91 -0.04; N(s) 0.08 0.13 0.05"}, "run_times": ["a search for a fragment's poses with the learned potential PET-MAD (84 atoms): 283 s on 16 vCPUs (Intel Xeon).", "relaxations with a learned potential, and not DFT (84 atoms): 23 s on one shared H100.", "rev-vdW-DF2 relaxation of a slab, 3 runs (80 to 84 atoms): 41 to 452 s each on 16 vCPUs (AMD EPYC, Intel Xeon).", "rev-vdW-DF2 single point on a slab, with a search for lower electronic states, 3 runs (80 to 84 atoms): 50 to 1,241 s each on 16 vCPUs (AMD EPYC, Intel Xeon).", "r²SCAN+rVV10 single point on a slab, with a search for lower electronic states, 2 runs (80 to 84 atoms): 185 to 289 s each on 16 vCPUs (AMD EPYC, Intel Xeon).", "optB88-vdW single point on a slab, with a search for lower electronic states, 2 runs (80 to 84 atoms): 68 to 114 s each on 16 vCPUs (AMD EPYC).", "RPBE single point on a slab, with a search for lower electronic states, 2 runs (80 to 84 atoms): 49 to 60 s each on 16 vCPUs (AMD EPYC).", "rev-vdW-DF2 force constants of an adsorbate by finite differences in the DFT code (84 atoms): 829 s on 16 vCPUs (Intel Xeon)."]}